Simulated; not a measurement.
{"formula": "CsNiS", "space_group": "C2/m", "property": "optical response and colour of a metal", "method": {"name": "r²SCAN+rVV10", "program": "dft", "known_error": "In our tests on 21 metals, its reflectance near 633 nm missed the measured one by 4 percentage points in the median, but by 19 to 28 in copper, TiN and AuAl₂, and in an earlier test by 38 in VN."}, "notes": ["The spectrum is that of independent particles, without local fields or spin–orbit coupling. The free electrons' damping isn't calculated, but taken as 0.1 eV. The transitions between bands are smeared by 0.1 eV, and their lifetimes, which would smooth peaks and dips, are left out.", "A reflectance is a flat surface's at normal incidence, and the colour is that of its mirror reflection in daylight. They and ε are means over polarisations. The film is free-standing and has that mean ε, and the sunlight is AM1.5G. The sphere is far smaller than the wavelength, and a value for a range is a mean over photon energy. The dip is the lowest clear local minimum from 390 to 750 nm, and its place is only rough.", "The lowest plasmon is taken as the first energy at which ε₁ rises through zero with an ε₂ under 2, or under 5 if that zero is sharp. The strongest peak of energy loss can lie far higher."], "caution": "Some of these results are doubtful; see the notes after them.", "values": {"unscreened_plasma_energy_of_free_electrons_eV": 2.43, "least_unscreened_plasma_energy_over_polarisations_eV": 0.16, "polarisation_of_plasmon_and_onset": "in the direction in which the crystal conducts best", "lowest_plasmon_eV": 1.88, "interband_onset_eV": 0.41, "width_of_clear_window_above_plasmon_eV": 0.15, "reflectance_percent": {"450 nm": 25, "550 nm": 22, "633 nm": 12, "650 nm": 13}, "permittivity_at_633_nm": {"ε1": 4.2, "ε2": 1.0}, "dip_in_reflectance": {"wavelength_nm": 640, "reflectance_percent": 12}, "interband_ε2": {"0.5 eV": 2.3, "0.75 eV": 6.6, "1 eV": 2.2, "1.25 eV": 1.1, "1.5 eV": 1.4, "2 eV": 0.92, "3 eV": 4.1, "5 eV": 2.7}, "colour_CIELAB": {"L*": 52, "a*": -6, "b*": -7, "C*": 9}, "sunlight_absorbed_by_an_opaque_piece_percent": 71, "daylight_through_a_10_nm_film_percent": 76, "width_of_hyperbolic_range_eV": 0.95, "absorption_of_a_small_sphere_in_water_um2_per_um3": {"400 to 700 nm": 11, "700 to 1350 nm": 11}, "mean_interband_ε2_from_800_to_2500_nm": 3.0}, "structure": {"cell": {"a": 12.991, "b": 3.922, "c": 6.399, "beta": 106.96}, "sites": [["Cs", "4i", 0.0964, 0, 0.3071], ["Ni", "4i", 0.2081, 0, 0.8996], ["S", "4i", 0.3561, 0, 0.188]], "relaxed_in": "r²SCAN+rVV10", "starting_structure": "a calculated one from the Alexandria database"}, "ground_state": {"method": "r²SCAN+rVV10", "program": "dft", "energy_above_hull_meV_per_atom": 46, "magnetic_order": "none"}, "notes_on_the_results": {"notes": ["The free electrons' plasma energy is 2.43 eV (4.2 along b, 0.7 at 53° from c and 0.2 at 36° from a). The plasmon is given for light polarised in the direction in which the crystal conducts best. With the transitions between bands, the lowest plasmon lies at 1.88 eV, where that polarisation's ε₁ rises through zero and ε₂, with the free electrons' part, is 0.76.", "Up to 8 eV, the mean ε₂ of the transitions between bands has local peaks of 7.6 at 0.7 eV, 2.0 at 1.7 eV, 4.2 at 3.1 eV and 3.7 at 6.3 eV. For light polarised in the direction in which the crystal conducts best, the ε₂ of the transitions between bands first reaches 1 at 0.41 eV. It stays under 1 from the plasmon up to 2.03 eV, which is a clear window of 0.15 eV.", "At 633 nm, by axis, ε is 1.6 + 0.58i along b, 5.2 + 2.0i at 35° from c and 5.9 + 0.40i at 18° from a. Depending on the polarisation, the reflectance runs from 3 to 17%, a contrast of 15 points by the unrounded values.", "Between 0.5 and 5 eV, a small sphere of it in water absorbs with its most prominent peak at 1.59 eV, where its cross-section for each volume is 24 μm² per μm³ and ε is −3.0 + 2.5i for the polarisation that absorbs most. The sphere's plasmon needs ε₁ near −3.5 and a small ε₂.", "From 0.71 eV to 1.66 eV the crystal is hyperbolic: ε₁ is negative for one polarisation and positive for another, and in both larger in size than ε₂. The loss matters least at 1.12 eV, where ε is −13 + 5.2i along b and 5.3 + 0.22i at 33° from a. Its lower end is set by the negative ε₁, and just beyond it ε is −27 + 27i along b. Its upper end is set by the negative ε₁, and just beyond it ε is −2.3 + 2.3i along b. The next widest such range is from 0.30 to 0.60 eV.", "Its free electrons move almost only along one direction. Such a metal often opens a gap by a Peierls distortion, which needs a larger cell or less symmetry than the relaxation allows."]}, "run_times": {"this_property": ["r²SCAN+rVV10 single point with independent-particle optics (6 atoms, 432 k-points, 88 bands, k·p interpolation between the k-points): 2.1 min on 4 vCPUs (Intel Xeon)."]}}